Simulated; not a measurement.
{"formula": "ZrTi2H4", "space_group": "Fd-3m", "property": "plasma frequency and Fermi velocity", "method": {"name": "r²SCAN", "program": "The DFT code and BoltzTraP2 26.3.1", "known_error": "In our tests on 28 metals, its plasma frequencies missed the measured ones by 13% in the median and were mostly too high, most of all in the magnets Fe and FeSn, at 1.7 and 2.6 times the measured."}, "notes": ["BoltzTraP2 interpolated the bands from 14190 irreducible k-points. The sums over the Fermi surface are at 300 K, without spin–orbit coupling. The plasma frequency is Drude's, unscreened. All electrons are taken to have one mean free path λ, which isn't calculated. Correlations that make electrons heavier are left out."], "caution": "Some of these results are doubtful; see the notes after them.", "values": {"plasma_frequency_eV": 0.77, "rms_fermi_velocity_1e5_m_per_s": 2.71, "resistivity_times_mean_free_path_1e-16_ohm_m2": 250}, "structure": {"origin_choice": 2, "cell": {"a": 8.125}, "sites": [["Zr", "8a", 0.125, 0.125, 0.125], ["Ti", "16d", 0.5, 0.5, 0.5], ["H", "32e", 0.2696, 0.2696, 0.2696]], "relaxed_in": "r²SCAN", "starting_structure": "a calculated one from the Materials Project"}, "ground_state": {"method": "r²SCAN", "program": "dft", "energy_above_hull_meV_per_atom": 0, "magnetic_order": "none"}, "notes_on_the_results": {"notes": ["On their own k-mesh, these sums have 0.030 states per eV and atom at the Fermi level.", "These figures aren't quite converged: between the two densest k-meshes that were used, the plasma frequency differs by 3%.", "In this method it has few carriers, whose number rests on a slight overlap of the bands, so these figures are only rough.", "The remaining notes are on the crystal's structure and ground state.", "The ground state's bands, in r²SCAN, touch or overlap only slightly, and that functional can close a real gap."]}, "run_times": {"this_property": ["r²SCAN single point with band energies, 2 runs (14 atoms, 6×6×6 k-mesh): 7 s (bands at 29 k-points) and 10 s (bands at 72 k-points) on 4 vCPUs (AMD EPYC).", "r²SCAN single point with band energies, 19 runs (14 atoms, 6×6×6 k-mesh): from 6 s (bands at 145 k-points) to 34 s (bands at 2,838 k-points) on 16 vCPUs (AMD EPYC), summing to 5.6 min.", "BoltzTraP2, band interpolation and Boltzmann transport, 6 runs (14 atoms, 6 bands): from 3 s (72 irreducible k-points) to 72 s (2,456 irreducible k-points) on 4 vCPUs (Intel Xeon), summing to 1.7 min.", "BoltzTraP2, band interpolation and Boltzmann transport, 2 runs (14 atoms, 6 bands): 8.2 min (6,851 irreducible k-points) and 53 min (14,190 irreducible k-points) on 32 vCPUs.", "Together these used 34 vCPU-hours."]}}